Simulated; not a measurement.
{"formula": "Ag2HgSnTe3S", "space_group": "Cm", "property": "point defect", "of": {"defect": "Sr on Ag's site"}, "method": {"name": "HSE06 supercell at one k-point, with the atoms held where r²SCAN+rVV10 left them after a search in PBEsol, and corrected for its size", "program": "VASP 6.6.1, with our DFT code for the band gap and the permittivities, and pydefect 0.10.1 for the correction"}, "notes": ["Only the nearest neighbours are listed, so longer bonds may be left out.", "A shallow level's depth isn't the hybrid's own, since the model takes its mass and permittivity from the study in r²SCAN.", "The remaining notes are on the crystal's structure and ground state.", "The ground state's two gaps alone don't show whether spin–orbit coupling has inverted the bands.", "r²SCAN+rVV10 puts Cu's and Ag's filled d levels too high, so such a compound's gap is typically 0.6 to 1.1 eV too narrow, and can close."], "caution": "Some of these results are doubtful; see the notes after them.", "values": {"host_band_gap_eV": 0.55, "stable_charges": [1, 0], "transition_levels": [{"charges": "+1/0", "above_valence_band_eV": 0.55, "below_conduction_band_eV": 0.0, "kind": "shallow donor"}]}, "structure": {"cell": {"a": 8.739, "b": 8.94, "c": 7.628, "beta": 124.69}, "sites": [["Ag", "4b", 0, 0.219, 0], ["Hg", "2a", 0.5279, 0, 0.4713], ["Sn", "2a", 0.0243, 0, 0.4622], ["Te", "2a", 0.6351, 0, 0.1879], ["Te", "4b", 0.1214, 0.2446, 0.7298], ["S", "2a", 0.1451, 0, 0.2423]], "relaxed_in": "r²SCAN+rVV10", "starting_structure": "a calculated one from the Open Quantum Materials Database"}, "ground_state": {"method": "r²SCAN+rVV10", "program": "our DFT code", "energy_above_hull_meV_per_atom": 46, "magnetic_order": "none"}, "notes_on_the_results": {"notes": ["Charges from +1 to −1 were calculated, in a supercell of 48 atoms whose images lie 11.8 Å apart. There, at one mean-value k-point, away from Γ, VASP relaxed ten defect structures with PBEsol, and then, with r²SCAN+rVV10, the best at each charge that the defect held. A relaxation stops, often at its first step in the second functional, once it is predicted to gain under 4 meV more in the first or 8 meV in the second, and that gain is counted. One that runs out of steps may have up to 50 meV left. The size correction (after Kumagai and Oba) uses a static permittivity of 12.9 to 16.4 by axis, from our DFT code's perturbation theory with r²SCAN. That functional gives this crystal a direct gap of only 0.28 eV, so the permittivity is a rough one, from a coarse k-mesh that avoids the points of high symmetry.", "VASP then ran HSE06 on two of the defect's structures and on the perfect cell, with the atoms held. Those are the states that were stable in r²SCAN or might become so, and the hybrid hasn't tested any other charge. The valence-band top is the perfect cell's highest level, moved by r²SCAN's step from its k-point to the true top, and the gap of 0.6 eV is HSE06's by our DFT code. These values leave out spin–orbit coupling, which narrows the ground state's gap by 0.10 eV.", "As the Fermi level rises through the gap, the defect's charge goes from +1 to 0. (+1/0) is shallow: no deeper state of its electron was found, and a hydrogen-like model with a calculated band mass of 0.12 free-electron masses binds it by under 0.01 eV. No negative state was found to be stable in the gap.", "Counting from the valence-band top, the study from r²SCAN+rVV10's energies, in the same gap, has (+1/0) shallow, under 0.01 eV from the conduction-band bottom by a hydrogen-like model.", "At a charge of +1, it has 1 S at 2.80 Å and 3 Te at 3.13 to 3.18 Å, where Ag had 1 S at 2.49 Å and 3 Te at 2.75 to 2.81 Å, and lies 0.3 Å off the site.", "In HSE06 some of the charge is in a band at a charge of 0, so that state is left out.", "At a charge of −1 the extra electrons spread widely from each of the search's usual starting structures that settled in PBEsol, whose conduction band lies too low. So four distorted starting structures were relaxed again at a k-point where that band lies 0.43 eV higher. The lowest structure that kept those electrons localised wasn't the best at that charge back at the usual k-point. A DX centre isn't ruled out.", "These further numbers aren't settled. A state at a charge of 0 isn't counted, since some of the charge is in a band. If it is counted, then by HSE06's own states, at +1 and 0, (+1/0) lies 0.37 eV inside the conduction band. The energy of so spread an electron depends on the cell. At its one k-point, the perfect crystal's lowest empty level lies 0.58 eV above the conduction-band bottom, and the electron gains up to 0.09 eV by exchange with itself."], "on_the_method": {"known_error": "Twenty donors' levels were 0.13 eV from measured ones on average, but the eight deeper than 0.1 eV were 0.3 off and the worst 1.2."}}, "run_times": {"this_property": ["Our DFT code, r²SCAN single point, 2 runs (8 atoms): 10 s (36 k-points) and 34 s (144 k-points) on 4 vCPUs (Intel Xeon).", "Our DFT code, r²SCAN single point with band energies (8 atoms, 100 k-points, bands at 147 k-points): 38 s on 16 vCPUs (Intel Xeon).", "Our DFT code, r²SCAN single point with band energies, 3 runs (8 atoms, 100 k-points): from 17 s (bands at 15 k-points) to 20 s (bands at 20 k-points) on 4 vCPUs, summing to 56 s.", "Our DFT code, HSE06 single point with band energies, 2 runs (8 atoms, 75 k-points): 3.3 min (bands at 5 k-points) and 3.8 min (bands at 4 k-points) on 16 vCPUs (AMD EPYC).", "Our DFT code, HSE06 single point (8 atoms, 75 k-points): 2.4 min on 16 vCPUs (AMD EPYC).", "Our DFT code, r²SCAN single point with band energies (8 atoms, 75 k-points, bands at 4 k-points): 21 s on 4 vCPUs (AMD EPYC).", "Our DFT code, r²SCAN DFPT permittivity and Born charges with their ground state (8 atoms, 32 k-points): 2.2 min on 16 vCPUs (AMD EPYC).", "Our DFT code, r²SCAN DFPT Γ-point phonons with their ground state (8 atoms, 32 k-points): 12 min on 16 vCPUs (AMD EPYC).", "pydefect, finite-size charge corrections, 11 runs: 1 to 2 s each on 4 vCPUs, summing to 19 s.", "Its runs, timed or not, include those on the perfect crystal, and the semilocal search for the defect's structures."]}}